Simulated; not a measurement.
{"formula": "BaTcO4", "space_group": "I4_1/a", "property": "refractive index and optical absorption", "method": {"name": "r²SCAN by independent particles, moved to HSE06's gap, without excitons, local fields, phonons or spin–orbit coupling", "program": "dft", "known_error": "We have no test on magnets, and in our tests on 54 other crystals with direct gaps over 1.2 eV, it missed the refractive index measured below the gap by 3% on average."}, "notes": ["The onsets share the error of HSE06's gap. In our one test on a magnet of a 4d or 5d metal HSE06's gap was about 2 eV wider than the measured one, and in 44 magnetic insulators of 3d metals it missed by 0.7 eV on average.", "Coordinates of k are in the reciprocal axes of the conventional cell.", "The remaining notes are on the crystal's structure and ground state.", "r²SCAN can choose the wrong magnetic order, or give one to a crystal that really has none."], "caution": "Some of these results are doubtful; see the notes after them.", "values": {"refractive_index_at_long_wavelengths": 2.04, "electronic_permittivity": 4.17, "refractive_index_at_589_nm": 1.85, "refractive_index_at_589_nm_by_polarisation": {"across c": 1.77, "along c": 2.0}, "birefringence_at_long_wavelengths": 0.089, "birefringence_at_589_nm": 0.222, "abbe_number": null, "onset_of_direct_absorption_at_1_per_μm_eV": 1.86, "onset_above_band_gap_eV": 0.23, "onset_of_direct_absorption_at_10_per_μm_eV": 1.93, "direct_absorption_at_589_nm_per_μm": 4.4, "efficiency_of_an_ideal_solar_cell_0.5_μm_thick_by_direct_absorption_percent": 14.9}, "structure": {"origin_choice": 2, "cell": {"a": 5.623, "c": 12.737}, "sites": [["Ba", "4a", 0, 0.25, 0.125], ["Tc", "4b", 0, 0.25, 0.625], ["O", "16f", 0.1167, 0.0076, 0.6968]], "relaxed_in": "r²SCAN", "starting_structure": "a calculated one from the Open Quantum Materials Database"}, "ground_state": {"method": "r²SCAN", "program": "dft", "energy_above_hull_meV_per_atom": 0, "magnetic_order": "antiferromagnetic"}, "notes_on_the_results": {"notes": ["Every transition is moved up by 1.37 eV, which makes the least direct gap 1.86 eV, as in HSE06. The band gap in HSE06 is 1.63 eV, and without phonons nothing is absorbed between the two.", "The transition across r²SCAN's least direct gap, at the zone-boundary point k = (0, 0, 1), is forbidden or nearly so: its Kane energy 2|p|²/m is under 0.01 eV. No transition at that point up to 3.0 eV higher has a mean Kane energy of 1 eV. But absorption is strong just above that gap, so the transition across the least direct gap doesn't describe the edge.", "Up to 9 eV, the mean ε₂, smoothed by 0.1 eV, has 7 peaks, of which the lowest in energy and the most prominent are 1.5 at 2.0 eV, 4.0 at 5.5 eV, 3.4 at 7.2 eV and 7.7 at 8.9 eV.", "Light of 589 nm lies above the direct gap, so the index there is the real part of a complex one, which we haven't tested and which can change fast with the wavelength. The mean index doesn't rise from 656 nm to 486, where it is 2.52 and 2.01, so it has no Abbe number.", "Sunlight (AM1.5G) offers 24.6 mA/cm² above the band gap of 1.63 eV, of which a film 500 nm thick on a mirror, with no reflection at its front, absorbs 12.3 by direct transitions. With only the radiative loss of a perfect absorber with that gap, a film's efficiency would be 14.9%. That is as uncertain as the absorption near the edge.", "The shift exceeds the gap that it corrects, so the strength of the absorption near the edge is uncertain. Where that absorption is strong, the index is uncertain too, even at long wavelengths. In a magnet one shift for all transitions is crude, and those within an ion's own shell, which colour many such crystals, are missing.", "HSE06 can hold up moments and open a false gap in a compound of a 4d or 5d metal that is really a metal, as many ruthenates and molybdates are.", "The remaining notes are on the crystal's structure and ground state.", "Without a U, the gap in r²SCAN of a compound with moments on an open d shell can be several times too narrow."]}, "run_times": {"this_property": ["HSE06 single point with band energies (12 atoms, 32 k-points, bands at 2 k-points, spin-polarised): 35 s on 16 vCPUs (Intel Xeon).", "r²SCAN single point with independent-particle optics (12 atoms, 200 k-points, 100-point k-mesh for the optics, 111 bands, k·p interpolation between the k-points, spin-polarised): 3.9 min on 4 vCPUs (Intel Xeon).", "r²SCAN single point with independent-particle optics (12 atoms, 200 k-points, 1 k-point for the optics, 35 empty bands, spin-polarised): 2.4 min on 4 vCPUs (Intel Xeon).", "Together these used 34 vCPU-minutes."]}}